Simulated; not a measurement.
{"material": "amorphous Si₄₉H₃₅C₁₆ at 2.023 g/cm³", "family": "covalent amorphous films", "design": {"base": "Si", "second": "C", "second_percent": 16, "third": "H", "third_percent": 35, "fourth": null, "fourth_percent": 0, "packing": 92}, "nominal_atomic_percent": {"C": 16.0, "H": 35.0, "Si": 49.0}, "method": "One cell of this glass, which learned potentials quenched from the melt and DFT then relaxed. One cell's values scatter about the glass's. Springs hindered gas molecules from forming while it was hot, and where there is Si they also hinder any O from bonding to C or H. The density is an input. So fast a quench leaves far more dangling bonds than a real film has, and the composition may really crystallise or unmix. VASP then calculated the cells in r²SCAN+rVV10 at one k-point, without spin. A cell counts as relaxed if no force is over 0.15 eV/Å. A learned potential proposes how the ions follow a strain or a field, and directions in which it slides are pinned. That can leave one cell's modulus a fifth too high. The moduli are Voigt's averages, an upper bound. Neighbours are counted within 0.4 Å of the sum of their covalent radii but not across four-membered rings, and their means are over the atoms other than hydrogen. The mean bond length averages each kind of bond's median, and leaves out bonds to hydrogen. The formation energy is from the elements' crystals and molecules, whose runs had their own cutoff and k-meshes, with no correction. The electrons' responses are plain r²SCAN's. The spectrum is of independent electrons on a finer mesh, with the empty bands raised by HSE06's shift. The index is at 633 nm, from ε∞ in a finite field, with that spectrum's dispersion. A defect's absorption can pull a cell's index below √ε∞.", "check_against_measurements": {"summary": "Against measurements on deposited films, at their measured densities, this method's mean error, and its root-mean-square error in a change, were: Young's modulus 15% high and 31% (9 cases, and 4 with no value); index 31% high and 76% (10 cases, and 7 with no value); dielectric constant κ 4% low and 23% (13 cases, and 1 with no value). Over amorphous materials of all sorts, they were 1% high and 2% for 50 bond lengths, and 1% high and 13% for 53 coordination numbers. The index did no better than predicting no change. No formation energy or thermal conductivity was compared.", "properties": {"Young's modulus": {"bar": "missed, with an error in a change of 31%, against a bar of 22% and 143% for predicting no change", "least_change_taken_as_resolved": "37%"}, "dielectric constant κ": {"bar": "missed, with an error in a change of 23%, against a bar of 15% and 40% for predicting no change", "least_change_taken_as_resolved": "27%"}, "mean bond length": {"bar": "missed, with an error in a change of 2.7% among films, against a bar of 2% and 22% for predicting no change", "least_change_taken_as_resolved": "4%"}, "mean coordination number": {"bar": "missed, with an error in a change of 13% (15% among films), against a bar of 10% and 69% for predicting no change", "least_change_taken_as_resolved": "17%"}}, "failed": {"refractive index": "an error in a change of 76%, against a bar of 3.5% and 18% for predicting no change"}}, "caution": "Some of these results are doubtful; see the notes after them.", "atoms_in_the_cell": {"C": 21, "H": 46, "Si": 64}, "density_g_per_cm3": 2.023, "youngs_modulus_gpa": 74.285, "mean_coordination": 3.929, "mean_bond_length_angstrom": 2.205, "formation_energy_ev_per_atom": 0.157, "pressure_gpa": 2.243, "bulk_modulus_gpa": 56.347, "shear_modulus_gpa": 29.011, "electronic_dielectric_constant": 10.059, "hse06_gap_between_levels_at_gamma_ev": 1.007, "failures": [], "structure_from_the_learned_potential": {"cubic_cell_side_angstrom": 11.983, "positions_angstrom": {"C": [[8.66, 11.975, 4.988], [7.336, 11.7, 5.663], [7.314, 4.444, 6.946], [9.462, 2.375, 0.801], [5.105, 0.98, 11.041], [7.082, 2.154, 5.96], [4.106, 0.628, 8.061], [6.5, 0.934, 5.951], [9.544, 2.153, 9.795], [8.474, 3.452, 0.327], [7.135, 8.382, 5.719], [8.012, 8.262, 6.947], [9.889, 2.492, 2.258], [9.068, 10.951, 10.759], [5.645, 11.671, 10.563], [11.454, 1.297, 5.85], [7.608, 2.778, 11.284], [6.43, 3.452, 6.207], [8.183, 9.769, 11.121], [8.097, 2.199, 10.172], [8.783, 9.514, 7.331]], "H": [[8.615, 6.564, 4.738], [8.015, 9.194, 10.204], [8.861, 4.955, 9.721], [9.244, 11.068, 4.855], [6.754, 10.971, 5.096], [6.424, 10.812, 8.051], [4.226, 3.654, 7.516], [7.558, 4.069, 7.943], [8.497, 11.607, 10.102], [6.271, 9.022, 5.916], [7.624, 1.921, 2.813], [7.67, 8.785, 4.856], [6.827, 5.415, 7.06], [9.586, 9.701, 6.605], [4.758, 1.613, 10.216], [7.413, 1.625, 9.549], [8.145, 2.231, 5.734], [9.8, 2.979, 9.116], [9.995, 10.69, 10.247], [8.989, 4.331, 11.911], [8.932, 1.418, 0.716], [9.085, 2.951, 2.837], [5.53, 3.276, 6.785], [10.729, 1.443, 6.653], [9.75, 1.245, 9.226], [7.874, 3.82, 1.165], [4.558, 1.556, 8.434], [2.615, 7.071, 10.943], [10.031, 1.493, 2.683], [8.707, 7.426, 6.842], [9.328, 11.564, 11.621], [3.921, 1.739, 5.693], [7.034, 4.384, 3.717], [7.377, 7.977, 7.783], [9.487, 9.63, 3.45], [6.739, 7.408, 5.436], [5.273, 4.059, 9.669], [8.534, 0.467, 4.017], [9.289, 9.38, 8.291], [10.968, 0.709, 5.073], [9.239, 0.666, 5.601], [10.61, 5.997, 3.688], [8.255, 4.607, 6.418], [8.394, 0.175, 8.082], [9.593, 7.023, 8.816], [11.097, 8.367, 2.379]], "Si": [[1.976, 9.591, 10.205], [3.921, 10.645, 5.143], [5.05, 5.705, 0.632], [10.681, 2.281, 11.329], [5.506, 8.417, 11.451], [1.768, 11.923, 10.389], [3.732, 9.24, 8.65], [4.936, 7.787, 2.914], [10.231, 7.03, 11.934], [1.979, 11.658, 4.403], [0.973, 6.616, 8.424], [11.836, 4.281, 11.059], [7.76, 11.053, 7.348], [4.873, 11.199, 9.034], [2.854, 8.989, 6.51], [4.953, 10.11, 3.091], [4.673, 0.594, 6.261], [11.659, 8.21, 5.314], [3.611, 6.581, 6.515], [11.68, 4.672, 8.679], [4.496, 6.064, 4.46], [11.372, 10.674, 1.015], [3.314, 7.094, 1.353], [3.344, 10.751, 1.435], [10.074, 6.476, 5.0], [1.314, 6.417, 2.235], [4.748, 3.577, 1.328], [2.083, 3.4, 4.978], [2.993, 4.269, 6.963], [0.852, 0.104, 6.398], [11.648, 8.845, 11.346], [6.496, 1.21, 2.19], [0.158, 0.637, 0.005], [9.197, 10.163, 2.096], [5.802, 4.068, 4.506], [0.549, 9.752, 6.877], [1.232, 10.462, 2.514], [11.793, 3.048, 5.108], [2.079, 3.98, 10.528], [0.122, 8.728, 9.02], [11.015, 4.831, 6.386], [4.744, 7.172, 8.494], [5.129, 5.384, 10.33], [8.953, 6.403, 10.0], [1.569, 3.198, 8.428], [11.42, 3.446, 2.675], [4.795, 2.342, 3.29], [1.107, 2.109, 1.703], [3.301, 8.931, 11.979], [2.817, 6.092, 9.835], [8.606, 8.539, 0.595], [6.497, 10.464, 11.641], [0.88, 6.355, 6.058], [2.584, 1.698, 3.496], [6.623, 7.061, 9.877], [6.568, 7.37, 1.274], [6.088, 2.156, 0.103], [11.488, 5.365, 1.159], [2.193, 5.536, 4.183], [2.172, 0.887, 8.237], [6.894, 10.943, 1.974], [3.44, 0.651, 11.885], [2.809, 2.85, 0.387], [0.42, 8.374, 3.105]]}}, "structure_relaxed_by_dft": {"cubic_cell_side_angstrom": 11.983, "positions_angstrom": {"C": [[8.65, 0.05, 4.845], [7.399, 11.73, 5.649], [7.254, 4.476, 6.957], [9.46, 2.311, 0.792], [5.087, 1.029, 11.072], [7.077, 2.185, 5.947], [4.064, 0.685, 8.049], [6.536, 0.943, 5.955], [9.559, 2.134, 9.784], [8.504, 3.422, 0.322], [7.01, 8.418, 5.863], [7.975, 8.329, 7.035], [9.872, 2.388, 2.258], [9.135, 10.89, 10.719], [5.61, 11.697, 10.564], [11.411, 1.268, 5.847], [7.624, 2.773, 11.269], [6.395, 3.469, 6.199], [8.197, 9.747, 11.109], [8.112, 2.174, 10.163], [8.929, 9.504, 7.186]], "H": [[8.548, 6.67, 4.865], [8.028, 9.139, 10.207], [8.876, 4.92, 9.713], [9.352, 11.195, 4.852], [6.807, 10.954, 5.153], [6.857, 10.933, 8.226], [4.224, 3.609, 7.541], [7.52, 4.088, 7.949], [8.63, 11.5, 9.962], [6.193, 9.12, 6.068], [7.625, 1.881, 2.853], [7.506, 8.732, 4.937], [6.731, 5.43, 7.094], [9.607, 9.556, 6.324], [4.741, 1.685, 10.253], [7.431, 1.574, 9.553], [8.127, 2.303, 5.67], [9.825, 2.982, 9.134], [10.095, 10.562, 10.305], [9.046, 4.293, 11.911], [8.891, 1.37, 0.687], [9.038, 2.791, 2.845], [5.489, 3.277, 6.767], [10.634, 1.376, 6.614], [9.773, 1.241, 9.188], [7.906, 3.809, 1.163], [4.495, 1.625, 8.437], [2.607, 7.091, 10.959], [10.045, 1.373, 2.644], [8.541, 7.391, 6.98], [9.334, 11.565, 11.556], [3.976, 1.739, 5.638], [7.024, 4.384, 3.686], [7.388, 8.245, 7.954], [9.352, 9.571, 3.501], [6.547, 7.445, 5.675], [5.193, 3.977, 9.74], [8.422, 0.295, 3.808], [9.567, 9.369, 8.07], [10.971, 0.685, 5.032], [9.162, 0.903, 5.271], [10.518, 6.016, 3.757], [8.184, 4.685, 6.419], [8.867, 0.234, 7.811], [9.601, 7.029, 8.845], [11.011, 8.376, 2.407]], "Si": [[2.193, 9.655, 10.037], [3.922, 10.675, 5.122], [4.979, 5.754, 0.711], [10.69, 2.211, 11.327], [5.496, 8.417, 11.481], [1.799, 11.942, 10.381], [3.914, 9.279, 8.491], [4.843, 7.822, 2.913], [10.147, 7.005, 11.982], [1.967, 11.681, 4.409], [1.016, 6.626, 8.424], [11.827, 4.247, 11.084], [8.019, 11.113, 7.299], [4.827, 11.274, 9.054], [2.856, 8.993, 6.453], [4.91, 10.147, 3.06], [4.699, 0.608, 6.269], [11.653, 8.201, 5.336], [3.648, 6.563, 6.535], [11.688, 4.7, 8.69], [4.478, 6.074, 4.442], [11.345, 10.586, 1.024], [3.217, 7.129, 1.348], [3.308, 10.779, 1.411], [10.012, 6.519, 5.078], [1.233, 6.417, 2.245], [4.724, 3.6, 1.302], [2.053, 3.381, 4.965], [3.026, 4.242, 6.93], [0.822, 0.081, 6.407], [11.815, 8.633, 11.567], [6.515, 1.206, 2.164], [0.161, 0.561, 0.018], [9.141, 10.148, 2.144], [5.79, 4.081, 4.484], [0.544, 9.712, 6.929], [1.217, 10.455, 2.528], [11.755, 3.039, 5.129], [2.077, 4.025, 10.522], [0.257, 8.74, 9.172], [10.988, 4.848, 6.4], [4.84, 7.17, 8.491], [5.103, 5.306, 10.412], [8.953, 6.372, 10.014], [1.572, 3.249, 8.415], [11.369, 3.397, 2.693], [4.801, 2.353, 3.244], [1.086, 2.114, 1.701], [3.264, 8.937, 11.942], [2.859, 6.134, 9.844], [8.559, 8.526, 0.629], [6.493, 10.456, 11.588], [0.881, 6.338, 6.056], [2.588, 1.708, 3.462], [6.618, 6.964, 9.964], [6.52, 7.386, 1.336], [6.104, 2.18, 0.108], [11.427, 5.323, 1.186], [2.177, 5.515, 4.166], [2.128, 0.928, 8.231], [6.866, 10.934, 1.927], [3.427, 0.698, 11.89], [2.767, 2.897, 0.392], [0.353, 8.377, 3.113]]}}, "notes_on_the_results": {"known_limit": "A later test found that the cells of amorphous Si₄₉H₃₅C₁₆ at 2.023 g/cm³ (a packing of 92) have partly unmixed. On average, Si is 89% of the atoms in a cell's richer half and 23% in the other, where a random mix would give about 56% and 41%. The means over the cells may therefore depend on their size, and needn't be a uniform film's. "}, "run_times": ["melt and quenches on learned NEPs in LAMMPS, and an anneal on PET-MAD-S 1.6, 6 runs (131 to 132 atoms): 3,554 to 7,071 s each on 4 vCPUs (AMD EPYC, Intel Xeon).", "r²SCAN+rVV10 relaxation in VASP, 5 runs (131 to 132 atoms): 585 to 1,857 s each on 16 vCPUs (AMD EPYC, Intel Xeon).", "r²SCAN response to a field in VASP, 2 runs (131 atoms): 1,865 to 2,813 s each on 16 vCPUs (AMD EPYC).", "r²SCAN+rVV10 force constants in VASP, 2 runs (131 atoms): 750 to 1,275 s each on 16 vCPUs (AMD EPYC).", "r²SCAN+rVV10 elastic constants in VASP, 5 runs (131 to 132 atoms): 736 to 1,734 s each on 16 vCPUs (AMD EPYC, Intel Xeon).", "HSE06 levels in VASP, 3 runs (131 to 132 atoms): 124 to 569 s each on 16 vCPUs (AMD EPYC).", "r²SCAN optical spectrum in VASP, 3 runs (131 to 132 atoms): 428 to 763 s each on 16 vCPUs (AMD EPYC, Intel Xeon).", "r²SCAN response to a field in VASP, with no result: 87 s on 16 vCPUs (Intel Xeon)."]}